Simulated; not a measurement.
{"formula": "La3CuN", "space_group": "Pnma", "property": "electric field gradients and quadrupole couplings", "method": {"name": "r²SCAN", "program": "dft", "known_error": "In our tests on 74 crystals, 83 quadrupole couplings of various elements lay typically 10% from the measured ones, and within 25% four times in five, though small ones can be far off."}, "notes": ["The gradients are for atoms at rest. Vzz is the tensor's principal value of largest size. A coupling is the size of eQVzz/h, for the isotope's tabulated quadrupole moment Q (Stone, IAEA, INDC(NDS)-0833, 2021). A site's number counts its element's sites in the structure's order."], "caution": "Some of these results are doubtful; see the notes after them.", "values": {"sites": {"La1": {"Vzz_1e21_V_per_m2": -20.0, "asymmetry": 0.48, "isotope": "139La", "quadrupole_coupling_size_MHz": 99.6, "highest_NQR_line_MHz": 20.9}, "La2": {"Vzz_1e21_V_per_m2": -24.3, "asymmetry": 0.31, "isotope": "139La", "quadrupole_coupling_size_MHz": 121, "highest_NQR_line_MHz": 25.7}, "Cu": {"Vzz_1e21_V_per_m2": 1.67, "asymmetry": 0.22, "Vzz_axis": "at 67° to its shortest bond (to La)", "isotope": "63Cu", "quadrupole_coupling_size_MHz": 8.89, "highest_NQR_line_MHz": 4.48}, "N": {"Vzz_1e21_V_per_m2": -0.85, "asymmetry": 0.82, "isotope": "14N", "quadrupole_coupling_size_MHz": 0.419, "highest_NQR_line_MHz": 0.4}}}, "structure": {"cell": {"a": 7.176, "b": 10.072, "c": 6.857}, "sites": [["La", "4c", 0.0306, 0.25, 0.1095], ["La", "8d", 0.2098, 0.054, 0.7015], ["Cu", "4c", 0.4399, 0.25, 0.9692], ["N", "4a", 0, 0, 0]], "relaxed_in": "r²SCAN", "starting_structure": "a guess, made by putting other elements into another crystal's structure, and relaxing or resizing it with learned potentials"}, "ground_state": {"method": "r²SCAN", "program": "dft", "energy_above_hull_meV_per_atom": 0, "magnetic_order": "none"}, "notes_on_the_results": {"notes": ["By Löwdin's projections, Cu's d orbitals hold 9.66 electrons, and dxy + dx²−y² − (dxz + dyz)/2 − dz² is 0.00, with z along the axis of Vzz. These counts move charge from anions to cations, so they compare only between sites with like neighbours, and to about 0.03 electron. A positive imbalance makes Vzz more positive, but uneven p orbitals, which aren't counted, often outweigh it.", "At La1, La2 and N, a coarser mesh of k-points may change the gradient by up to a quarter, or by 0.04 × 10²¹ V/m² where it is small.", "Where the asymmetry is near 1, Vzz's sign and axis say little."]}, "run_times": {"this_property": ["r²SCAN single point with electric field gradients, 2 runs (20 atoms): 13 s (200 k-points) and 20 s (392 k-points) on 16 vCPUs (AMD EPYC).", "r²SCAN single point (20 atoms, 200 k-points): 19 s on 16 vCPUs (AMD EPYC).", "Together these used 14 vCPU-minutes."]}}